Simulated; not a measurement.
{"series": "Knocking Hf, kicked with all its shared ligands, off fluorinated monoclinic HfO₂(001), with 7.6 bridging F per nm², along the normal, after a modification (1 in the cell, or 0.9 per nm²)", "what_changes": "the modifier, and with it the site", "about": "These values are gathered from the members' own records, and the series may have further members that aren't given here. A pair of members is compared in the methods that have both. The methods disagree on it if two put it in opposite orders, each by more than any stated margin, and it's otherwise too close to tell if one is within that margin. Signs are counted likewise. A percentage is null where the mean size is within the margin. Agreement between methods doesn't show that they're right.", "quantities": [{"quantity": "the least kick that takes it off, in eV", "methods_and_checks": ["Molecular dynamics in r²SCAN in VASP, on few k-points, with each threshold found to within 3%. Where surfaces are compared, each has one site, chosen for its few bonds to the host, and beside a foreign atom if any is. It needn't be the easiest site. A group's atoms all get the same velocity, and the threshold for a recoil of just one of them could be quite different. A sample was searched again in other functionals. Three thresholds in r²SCAN were checked against electron-beam damage. A threshold's largest part is the energy to free an atom, which was checked by 24 elements' cohesive energies, without zero-point or spin–orbit terms. In r²SCAN those are a mean of 0.36 eV (6%) off, and the differences between elements 0.51 eV (25%), of which 94% have the right sign. The three thresholds meet the marks that were set beforehand, and those differences miss theirs, of 20%. Neither check has a surface of this sort, so it's unchecked."], "members": [{"member": "O replaced by 2 F: HfF₄ from atom 90, with 6 bonds to Hf and O", "r²SCAN": 12.1}, {"member": "added HF: HfF₃ from atom 88, with 6 bonds to Hf and O", "note": "HfF₃(OH) leaves. Its own record lists doubts.", "r²SCAN": 11.6}]}, {"quantity": "the frozen removal energy, in eV", "methods_and_checks": ["In VASP, on few k-points. The energy to take the kicked atoms far away with every atom frozen, theirs and the slab's, as single points on the r²SCAN structure. The slab and the free atoms are each neutral, and each the lowest that a few starting spins led to. The other methods start from r²SCAN's electronic states, and only rVV10 has long-range dispersion. Nothing relaxes, so it's more than a desorption energy. It can't be measured."], "members": [{"member": "O replaced by 2 F: HfF₄ from atom 90, with 6 bonds to Hf and O", "r²SCAN": 11.44, "r²SCAN+rVV10": 12.03, "PBEsol": 10.69, "RPBE": 8.46, "HSE06": 11.05}, {"member": "added HF: HfF₃ from atom 88, with 6 bonds to Hf and O", "note": "Its own record lists doubts.", "r²SCAN": 13.93, "r²SCAN+rVV10": 14.46, "PBEsol": 13.39, "RPBE": 10.99, "HSE06": 13.71}], "agreement": {"margin": 0.1, "all methods": {"on_each_member's_sign": {"agree": 2, "disagree": 0}, "on_each_pair's_order": {"agree": 1, "disagree": 0}}, "r²SCAN+rVV10 against r²SCAN": {"on_each_member's_sign": {"agree": 2, "disagree": 0}, "on_each_pair's_order": {"agree": 1, "disagree": 0}, "mean_difference": 0.56, "mean_absolute_difference_as_percent_of_the_mean_size": 4.4, "mean_absolute_difference_in_changes_between_members_as_percent_of_their_mean_size": 2.4}, "PBEsol against r²SCAN": {"on_each_member's_sign": {"agree": 2, "disagree": 0}, "on_each_pair's_order": {"agree": 1, "disagree": 0}, "mean_difference": -0.645, "mean_absolute_difference_as_percent_of_the_mean_size": 5.1, "mean_absolute_difference_in_changes_between_members_as_percent_of_their_mean_size": 8.4}, "RPBE against r²SCAN": {"on_each_member's_sign": {"agree": 2, "disagree": 0}, "on_each_pair's_order": {"agree": 1, "disagree": 0}, "mean_difference": -2.96, "mean_absolute_difference_as_percent_of_the_mean_size": 23.3, "mean_absolute_difference_in_changes_between_members_as_percent_of_their_mean_size": 1.6}, "HSE06 against r²SCAN": {"on_each_member's_sign": {"agree": 2, "disagree": 0}, "on_each_pair's_order": {"agree": 1, "disagree": 0}, "mean_difference": -0.305, "mean_absolute_difference_as_percent_of_the_mean_size": 2.4, "mean_absolute_difference_in_changes_between_members_as_percent_of_their_mean_size": 6.8}}}]}